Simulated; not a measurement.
{"formula": "FePO4", "space_group": "P6_422", "property": "dielectric response", "method": {"name": "r²SCAN+U (U = 2.5 eV on Fe) finite displacements for the vibrations and the Born charges, by forces and Berry phases, and HSE06 perturbation theory for the electronic permittivity, at 0 K, in its magnetic order", "program": "dft", "known_error": "In our tests of this method on magnetic insulators in which HSE06 gave a value, most of them with a U, the electronic permittivity was typically 5% from the measured one (12 crystals, whose mean errors reached 10%), and the static one typically 7% (15, many measured at room temperature, whose mean errors reached 21%)."}, "notes": ["Perturbation theory here doesn't take r²SCAN with spin, so the electronic permittivity is HSE06's, on the same structure.", "The indices and the reflectance, at normal incidence, hold well below the gap and above the vibrations, and the polarisability is by Clausius and Mossotti's relation. A single permittivity is a mean over directions, and the single index and the reflectance follow from the mean electronic permittivity. The principal indices are listed lowest first, and the birefringence is their spread.", "Tensors have x along a and y in the plane of a and b, and a Born tensor is that of the atom at its site's listed position, with a row for each direction of the field.", "The listed frequencies are harmonic, at Γ and transverse, with each degenerate set given once, and a negative one is imaginary. Stability away from Γ wasn't calculated.", "The remaining notes are on the crystal's structure and ground state.", "A real form can lie above another if it is made at high pressure or temperature. DFT can also misrank two forms, as r²SCAN puts rutile above anatase, and hcp Co above bcc.", "In our tests on oxides, the gap in r²SCAN with a U missed measured ones by 0.5 eV on average, and was about as often too wide as too narrow.", "r²SCAN+U can choose the wrong magnetic order, or give one to a crystal that really has none."], "caution": "The crystal's structure or ground state is in some doubt; see the notes after the results.", "structure": {"cell": {"a": 5.327, "c": 11.759}, "sites": [["Fe", "3c", 0.5, 0, 0], ["P", "3d", 0.5, 0, 0.5], ["O", "12k", 0.1867, 0.4225, 0.7589]], "relaxed_in": "r²SCAN+U (U = 2.5 eV on Fe)", "starting_structure": "a calculated one from the Materials Project"}, "values": {"static_permittivity": null, "electronic_permittivity": 2.78, "ionic_permittivity": null, "refractive_index": 1.67, "principal_refractive_indices": [1.66, 1.66, 1.684], "birefringence": 0.025, "reflectance_below_the_gap": 0.063, "electronic_polarisability_Å3_per_formula_unit": 8.57, "static_permittivity_tensor": null, "electronic_permittivity_tensor": [[2.75, 0, 0], [0, 2.75, 0], [0, 0, 2.84]], "born_charges_e": [{"site": "Fe", "mean": 3.36, "tensor": [[2.77, 0, 0], [0, 3.87, 0], [0, 0, 3.46]]}, {"site": "P", "mean": 4.8, "tensor": [[4.16, 0, 0], [0, 5.35, 0], [0, 0, 4.9]]}, {"site": "O", "mean": -2.04, "tensor": [[-3.03, 0.04, 1.42], [-0.02, -1.01, -0.01], [1.4, -0.06, -2.09]]}], "infrared_active_frequencies_cm-1": [-71, 9, 105, 109, 269, 336, 382, 561, 592, 650, 1023, 1030, 1041], "permittivity_that_each_adds": null, "other_optical_frequencies_cm-1": [-75, -26, 120, 121, 178, 220, 238, 356, 361, 372, 383, 410, 421, 573, 579, 636, 1020, 1046, 1101, 1103, 1202], "highest_polar_longitudinal_frequency_cm-1": 1211}, "measured": ["Measured on FePO4 (heterosite, Pnma): refractive index 1.89 (at 589 nm, middle principal value, natural mineral, may contain Mn).", "Measured on FePO4 (phase not stated): refractive index 1.77 (at 589 nm, greatest principal value).", "Measured on FePO4 (heterosite, Pnma): refractive index 1.91 (at 589 nm, greatest principal value, natural mineral, may contain Mn)."], "ground_state": {"method": "r²SCAN+U", "program": "dft", "energy_above_hull_meV_per_atom": 39, "magnetic_order": "antiferromagnetic"}, "notes_on_the_results": {"notes": ["The static permittivity is too unsure to count as a result. A vibration at Γ is imaginary, at 75i cm⁻¹, so in r²SCAN+U the crystal would distort, unless zero-point motion or heat holds it. The ions' response holds only at a minimum. Moving the atoms along the vibration at 75i cm⁻¹ would lower the space group to P3_121. From the electrons and the real vibrations alone, the static permittivity would be 7.32 in the plane of a and b and 6.20 along c, with a mean of 6.95.", "The lowest optical vibration's kinetic energy is 88% O, and the highest one's 67% O and 32% P.", "For comparison, the crystal was relaxed again and calculated wholly in PBEsol, with a U of 3.5 eV on Fe. Its volume there is 0.3% larger. Its gap on the k-mesh is then 2.36 eV. That gives a mean electronic permittivity of 3.42 and no firm static one, with the lowest vibration at 66i cm⁻¹. That relaxation, and any run in PBEsol with phonons or Berry phases, count in this record's times, but not in its values.", "The remaining notes are on the crystal's structure and ground state.", "The crystal lies 39 meV per atom above another structure of this formula, one from the Materials Project in space group P-1.", "Another structure of this formula, a measured one (COD 1518115) in space group P3_121, lies 23 meV per atom below the crystal."]}, "run_times": {"this_property": ["r²SCAN+U finite-difference Γ-point phonons with their ground state (36 atoms, 25 k-points, spin-polarised): 11 min on 16 vCPUs (Intel Xeon).", "r²SCAN+U single point with Berry-phase polarisation, 11 runs (36 atoms, 50 k-points, spin-polarised): 16 to 68 s each on 16 vCPUs (AMD EPYC), summing to 8.1 min.", "HSE06 single point (36 atoms, 9 k-points, spin-polarised): 25 s on 16 vCPUs (AMD EPYC).", "HSE06 DFPT permittivity and Born charges with their ground state (36 atoms, 9 k-points, further k-points of its own for the field's response, spin-polarised): 3.2 min on 32 vCPUs (AMD EPYC).", "PBEsol+U single point (36 atoms, 25 k-points, spin-polarised): 15 s on 4 vCPUs (AMD EPYC).", "PBEsol+U single point (36 atoms, 98 k-points, spin-polarised): 22 s on 16 vCPUs (AMD EPYC).", "PBEsol+U relaxation (36 atoms, 25 k-points, spin-polarised, 5 steps): 13 s on 16 vCPUs (AMD EPYC).", "PBEsol+U single point with band energies, 2 runs (36 atoms, 98 k-points, spin-polarised): 21 s (bands at 6 k-points) and 34 s (bands at 24 k-points) on 16 vCPUs (AMD EPYC).", "PBEsol+U DFPT Γ-point phonons, permittivity and Born charges with their ground state (36 atoms, 50 k-points, further k-points of its own for the field's response, spin-polarised): 6.7 min on 16 vCPUs (Intel Xeon).", "Together these used 9.0 vCPU-hours."]}}